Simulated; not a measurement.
{"formula": "CaYCuTe2Se", "space_group": "Cmcm", "property": "infrared spectrum", "method": {"name": "r²SCAN+rVV10, from the harmonic vibrations at Γ and the Born charges, with the response to a field in r²SCAN", "program": "dft", "known_error": "In our tests of r²SCAN on 200 measured infrared and Raman lines of 41 crystals, half of the frequencies were within 1.6% and nine in ten within 7%, soft ones worst, but no intensity was compared with a measurement."}, "notes": ["By symmetry, the optical modes are 5Ag + 4B1g + B2g + 5B3g, seen in Raman spectra alone; 6B1u + 6B2u + 4B3u, seen in infrared spectra alone; and 2Au, seen in neither.", "Only a few kinds of bond are examined in naming a mode's motion, so it may also stretch others.", "The lines are at their harmonic, transverse frequencies. Stability away from Γ wasn't calculated. Intensities are areas, averaged over directions and for a mole of the formula as it's written. A relative one has the largest as 100, and is null where symmetry forbids the line. Brackets give the direction of the field that is absorbed. Only the main shares of the kinetic energy are given.", "The values leave out spin–orbit coupling.", "The remaining notes are on the crystal's structure and ground state.", "r²SCAN+rVV10 puts Cu's and Ag's filled d levels too high, so such a compound's gap is typically 0.6 to 1.1 eV too narrow, and can close.", "With spin–orbit coupling a gap in r²SCAN+rVV10 is usually too narrow, so it needn't be nearer the real one than the gap without."], "structure": {"cell": {"a": 4.175, "b": 13.958, "c": 10.667}, "sites": [["Ca", "4c", 0, 0.2668, 0.25], ["Y", "4a", 0, 0, 0], ["Cu", "4c", 0, 0.5219, 0.25], ["Te", "8f", 0, 0.3513, 0.5694], ["Se", "4c", 0, 0.9219, 0.25]], "relaxed_in": "r²SCAN+rVV10", "starting_structure": "a calculated one from the Open Quantum Materials Database"}, "values": {"infrared_active_lines": 16, "strongest_line_cm-1": 159, "its_intensity_km_per_mol": 446, "total_intensity_km_per_mol": 1666, "highest_polar_longitudinal_frequency_cm-1": 215, "lines": [{"frequency_cm-1": 50, "symmetry": "Au", "relative_intensity": null, "raman_active": false, "kinetic_energy": "Te 73%, Y 27%"}, {"frequency_cm-1": 52, "symmetry": "B1u (∥ c)", "relative_intensity": 2, "raman_active": false, "kinetic_energy": "Te 54%, Y 24%"}, {"frequency_cm-1": 61, "symmetry": "B1g", "relative_intensity": null, "raman_active": true, "kinetic_energy": "Cu 65%, Se 28%"}, {"frequency_cm-1": 66, "symmetry": "B3u (∥ a)", "relative_intensity": 0, "raman_active": false, "kinetic_energy": "Cu 60%, Te 20%"}, {"frequency_cm-1": 70, "symmetry": "B3g", "relative_intensity": null, "raman_active": true, "kinetic_energy": "Te 69%, Cu 25%"}, {"frequency_cm-1": 74, "symmetry": "Ag", "relative_intensity": null, "raman_active": true, "kinetic_energy": "Cu 40%, Te 34%, Se 20%"}, {"frequency_cm-1": 78, "symmetry": "B1u (∥ c)", "relative_intensity": 2, "raman_active": false, "kinetic_energy": "Y 34%, Te 27%, Se 20%"}, {"frequency_cm-1": 85, "symmetry": "B2u (∥ b)", "relative_intensity": 4, "raman_active": false, "kinetic_energy": "Te 62%, Cu 24%"}, {"frequency_cm-1": 92, "symmetry": "B1g", "relative_intensity": null, "raman_active": true, "kinetic_energy": "Te 72%, Ca 18%"}, {"frequency_cm-1": 94, "symmetry": "B3g", "relative_intensity": null, "raman_active": true, "kinetic_energy": "Te 38%, Cu 33%, Ca 29%"}, {"frequency_cm-1": 100, "symmetry": "B2g", "relative_intensity": null, "raman_active": true, "kinetic_energy": "Te 100%"}, {"frequency_cm-1": 109, "symmetry": "B1u (∥ c)", "relative_intensity": 43, "raman_active": false, "kinetic_energy": "Ca 77%"}, {"frequency_cm-1": 109, "symmetry": "Ag", "relative_intensity": null, "raman_active": true, "kinetic_energy": "Te 56%, Ca 36%"}, {"frequency_cm-1": 118, "symmetry": "B2u (∥ b)", "relative_intensity": 16, "raman_active": false, "kinetic_energy": "Ca 26%, Se 25%, Te 25%"}, {"frequency_cm-1": 121, "symmetry": "B3u (∥ a)", "relative_intensity": 0, "raman_active": false, "kinetic_energy": "Ca 54%, Y 25%"}, {"frequency_cm-1": 126, "symmetry": "B1g", "relative_intensity": null, "raman_active": true, "kinetic_energy": "Ca 35%, Te 24%, Se 24%", "motion": "stretches Cu–Se"}, {"frequency_cm-1": 133, "symmetry": "B1u (∥ c)", "relative_intensity": 25, "raman_active": false, "kinetic_energy": "Cu 59%, Te 30%", "motion": "stretches Cu–Te"}, {"frequency_cm-1": 134, "symmetry": "B3g", "relative_intensity": null, "raman_active": true, "kinetic_energy": "Ca 47%, Te 32%, Se 21%"}, {"frequency_cm-1": 137, "symmetry": "Au", "relative_intensity": null, "raman_active": false, "kinetic_energy": "Y 73%, Te 27%"}, {"frequency_cm-1": 139, "symmetry": "B2u (∥ b)", "relative_intensity": 7, "raman_active": false, "kinetic_energy": "Cu 42%, Te 27%, Y 25%", "motion": "stretches Cu–Te"}, {"frequency_cm-1": 139, "symmetry": "B3u (∥ a)", "relative_intensity": 28, "raman_active": false, "kinetic_energy": "Y 40%, Te 27%, Se 23%"}, {"frequency_cm-1": 139, "symmetry": "Ag", "relative_intensity": null, "raman_active": true, "kinetic_energy": "Te 61%, Ca 25%"}, {"frequency_cm-1": 154, "symmetry": "B3g", "relative_intensity": null, "raman_active": true, "kinetic_energy": "Te 54%, Cu 42%", "motion": "stretches Cu–Te"}, {"frequency_cm-1": 157, "symmetry": "B1g", "relative_intensity": null, "raman_active": true, "kinetic_energy": "Se 47%, Ca 41%", "motion": "stretches Cu–Se"}, {"frequency_cm-1": 158, "symmetry": "Ag", "relative_intensity": null, "raman_active": true, "kinetic_energy": "Cu 52%, Te 28%, Se 17%", "motion": "stretches Cu–Te"}, {"frequency_cm-1": 159, "symmetry": "B3u (∥ a)", "relative_intensity": 100, "raman_active": false, "kinetic_energy": "Se 39%, Ca 38%", "motion": "stretches Cu–Se"}, {"frequency_cm-1": 160, "symmetry": "B2u (∥ b)", "relative_intensity": 78, "raman_active": false, "kinetic_energy": "Ca 45%, Se 43%"}, {"frequency_cm-1": 165, "symmetry": "Ag", "relative_intensity": null, "raman_active": true, "kinetic_energy": "Se 45%, Ca 31%, Te 21%"}, {"frequency_cm-1": 172, "symmetry": "B1u (∥ c)", "relative_intensity": 57, "raman_active": false, "kinetic_energy": "Se 54%, Y 39%"}, {"frequency_cm-1": 173, "symmetry": "B3g", "relative_intensity": null, "raman_active": true, "kinetic_energy": "Se 79%"}, {"frequency_cm-1": 180, "symmetry": "B1u (∥ c)", "relative_intensity": 1, "raman_active": false, "kinetic_energy": "Y 69%, Te 23%"}, {"frequency_cm-1": 181, "symmetry": "B2u (∥ b)", "relative_intensity": 0, "raman_active": false, "kinetic_energy": "Y 56%, Se 16%, Cu 15%"}, {"frequency_cm-1": 194, "symmetry": "B2u (∥ b)", "relative_intensity": 11, "raman_active": false, "kinetic_energy": "Y 64%, Te 19%"}]}, "ground_state": {"method": "r²SCAN+rVV10", "program": "dft", "energy_above_hull_meV_per_atom": 36, "magnetic_order": "none"}, "notes_on_the_results": {"notes": ["The Born charges, as means over directions and each element's atoms, are 2.95 for Ca, 3.80 for Y, 0.51 for Cu, −2.34 for Te and −2.57 for Se. A line's dipole needn't follow from the mean Born charges, since their principal values run from 2.63 to 4.46 for Y and from −2.70 to −1.73 for Te."]}, "run_times": {"this_property": ["r²SCAN+rVV10 finite-difference Γ-point phonons with their ground state (12 atoms, 96 k-points): 4.2 min on 16 vCPUs (Intel Xeon).", "r²SCAN DFPT permittivity and Born charges with their ground state (12 atoms, 96 k-points, 324-point k-mesh for the density and further k-points of its own for the field's response): 4.2 min on 16 vCPUs (Intel Xeon).", "Together these used 2.2 vCPU-hours."]}}